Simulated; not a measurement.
{"material": "Fddd TiSi₂(111) on Pmmn Ag₃Sn(100)", "family": "joints between two conductors", "design": {"substrate": "Ag3Sn", "film": "TiSi2", "fit": 1}, "method": "One abrupt interface between two stoichiometric slabs in vacuum, at 0 K, with the film strained to the substrate. Indices are on the axes of each space group's standard setting. Each crystal was relaxed beforehand in r²SCAN+rVV10 in VASP. The learned potential PET-MAD ranked its faces and endings, and with D3 chose the arrangement, and but for magnetic metals and some other magnets set the film's thinning and inner displacements and each slab's far face, which DFT holds as they are. r²SCAN+rVV10 in our DFT code (PAW, 480 eV, dipole correction) relaxed up to 6 Å on each side of the interface, and the same atoms of each slab alone, for up to three pairs of endings. The values are those of the pair with the highest work of separation less the cost of its two cuts, which is the potential's less what the bare slabs gain in DFT.", "check_against_measurements": {"summary": "The works were compared with published values for 30 pairs. The 6 pairs of solid elements, whose values rest on estimated surface energies, were 0.27 J/m² off (root mean square), but the 24 of a metal on a carbide, nitride or boride, mostly measured as liquid drops and then raised by 28% (the median by which the solid metals' calculated surface energies exceed their liquids' measured surface tensions), were 1.3 J/m² too high on average, and their differences hardly beat predicting none (1.15 against 1.26 J/m²). The work functions of 41 faces, nearly all of elements, were 0.31 eV off, and 0.11 eV too low on average. Works between other compounds, and the distance, are unchecked. About a fifth of the library was added after this comparison: most of its magnets, ordered alloys and semimetals, every crystal of over 24 atoms, and those with Pr, Nd or a noble gas.", "properties": {"work of separation": {"bar": "missed, with an error in a change of 1.18 J/m², against a bar of 0.45 and 1.44 for predicting no change", "least_change_taken_as_resolved": "1.45 J/m²"}, "contact potential": {"bar": "missed, with an error in a change of 0.41 eV, against a bar of 0.30 and 0.82 for predicting no change", "least_change_taken_as_resolved": "0.45 eV"}}}, "warnings": ["Nothing tests how far the two crystals would react in time, or whether this interface could be grown. Other faces, endings or oxygen contents can give very different values."], "substrate": {"formula": "Ag3Sn", "space_group": "Pmmn", "lattice_lengths_A": [4.764, 6.022, 5.165], "face": "(100)", "cells_in_the_ending": 1, "outer_planes_before_relaxing": "Ag₃Sn, Ag₃Sn at 2.4 Å", "on_the_relaxed_bare_face": "each element's outermost atom lies at a depth of 0.0 Å for Sn and 0.1 Å for Ag", "bare_work_function_eV": 4.62}, "film": {"formula": "TiSi2", "space_group": "Fddd", "lattice_lengths_A": [4.777, 8.226, 8.508], "face": "(111)", "cells_in_the_ending": 1, "outer_planes_before_relaxing": "Si, Si at 0.9 Å, Ti at 1.3 Å, Ti at 2.2 Å (the cut goes through a plane of Si₂, and leaves it partly filled, with Si)", "on_the_relaxed_bare_face": "each element's outermost atom lies at a depth of 0.0 Å for Si and 0.9 Å for Ti", "note": "The lattice lengths are the unstrained crystal's, and the bare levels the strained film's.", "bare_work_function_eV": 4.57}, "fit": "4 cells of TiSi₂(111) on 3 of Ag₃Sn(100), with [01-1] along [010], in 93.3 Å² and 156 atoms; the film is strained by +3.2% and +0.5% in the plane and −0.5% along its normal", "values": {"work_of_separation_J_per_m2": 1.38, "shortest_distance_across_A": 2.44, "contact_potential_eV": -0.05}, "standard_errors": {}, "definitions": {"work_of_separation_J_per_m2": "The energy to part the interface into two relaxed slabs, with the film still strained.", "shortest_distance_across_A": "The shortest distance between an atom of the substrate and one of the film.", "contact_potential_eV": "The film's work function less the substrate's, on the bare faces that join."}, "search": ["the learned potential PET-MAD, with D3's dispersion, relaxed 32 placings, and has a work of separation of 1.76 J/m² for this one", "Ag₃Sn ends, before relaxing and in one cell of its face, in Ag₃Sn, Ag₃Sn at 2.4 Å", "TiSi₂ ends, before relaxing and in one cell of its face, in Si, Si at 0.9 Å, Ti at 1.3 Å, Ti at 2.2 Å (the cut goes through a plane of Si₂, and leaves it partly filled, with Si)"], "other_endings": [], "bonding": "shortest distance across 2.44 Å (Si–Ag, the film's atom first); contacts within 1.17 times their covalent radii and 0.7 Å of both atoms' shortest: Si–Ag 13.9 per nm² at 2.44–2.98 Å, Si–Sn 2.1 per nm² at 2.65–2.83 Å, Ti–Sn 2.1 per nm² at 3.02–3.43 Å, Ti–Ag 6.4 per nm² at 3.05–3.23 Å", "structure": {"cell_A": [[0.0, 6.022, 0.0], [-15.496, 0.0, 0.0], [0.0, 0.0, 40.32]], "symbols": "Ag Ag Ag Sn Ag Ag Ag Sn Ag Ag Ag Sn Ag Ag Ag Sn Ag Ag Ag Sn Ag Ag Ag Sn Ag Ag Ag Sn Ag Ag Ag Sn Ag Ag Ag Sn Ag Ag Ag Sn Ag Ag Ag Sn Ag Ag Ag Sn Ag Ag Ag Sn Ag Ag Ag Sn Ag Ag Ag Sn Si Si Ti Ti Si Si Si Si Ti Ti Si Si Si Si Ti Ti Si Si Si Si Ti Ti Si Si Si Si Ti Ti Si Si Si Si Ti Ti Si Si Si Si Ti Ti Si Si Si Si Ti Ti Si Si Si Si Ti Ti Si Si Si Si Ti Ti Si Si Si Si Ti Ti Si Si Si Si Ti Ti Si Si Si Si Ti Ti Si Si Si Si Ti Ti Si Si Si Si Ti Ti Si Si Si Si Ti Ti Si Si", "substrate_atoms": 60, "positions_from_the_learned_potential_A": [[-9.43, 3.01, 7.68], [-6.88, 4.54, 7.69], [-6.88, 1.49, 7.69], [-9.43, 0.0, 7.44], [-6.02, 0.0, 10.04], [-8.62, 4.56, 10.03], [-8.62, 1.46, 10.03], [-6.06, 3.01, 10.05], [-9.44, 3.01, 12.44], [-6.91, 4.52, 12.44], [-6.91, 1.51, 12.44], [-9.46, 0.0, 12.44], [-6.11, 0.06, 14.91], [-8.6, 4.57, 14.95], [-8.6, 1.54, 14.83], [-6.02, 3.12, 14.71], [-9.4, 3.36, 17.48], [-6.95, 4.81, 17.6], [-6.93, 2.01, 17.05], [-9.52, 0.38, 17.32], [-4.26, 3.01, 7.68], [-1.72, 4.54, 7.69], [-1.72, 1.49, 7.69], [-4.27, 0.0, 7.44], [-0.85, 0.0, 10.04], [-3.46, 4.56, 10.03], [-3.45, 1.46, 10.03], [-0.89, 3.01, 10.05], [-4.27, 3.01, 12.44], [-1.74, 4.52, 12.44], [-1.74, 1.51, 12.44], [-4.3, 0.0, 12.44], [-0.88, 0.07, 14.86], [-3.48, 4.61, 14.76], [-3.41, 1.52, 14.93], [-0.94, 3.01, 14.84], [-4.42, 3.25, 17.1], [-1.95, 4.67, 17.07], [-1.92, 1.52, 17.92], [-4.52, 0.27, 17.35], [-14.59, 3.01, 7.68], [-12.05, 4.54, 7.69], [-12.05, 1.49, 7.69], [-14.6, 0.0, 7.44], [-11.18, 0.0, 10.04], [-13.79, 4.56, 10.03], [-13.79, 1.46, 10.03], [-11.22, 3.01, 10.05], [-14.6, 3.01, 12.44], [-12.07, 4.52, 12.44], [-12.07, 1.51, 12.44], [-14.63, 0.0, 12.44], [-11.22, 5.86, 14.94], [-13.78, 4.41, 14.74], [-13.7, 1.37, 14.81], [-11.15, 2.87, 14.83], [-14.82, 2.51, 17.1], [-12.34, 3.9, 17.09], [-12.37, 0.97, 17.37], [-14.81, 5.35, 17.28], [-4.99, 0.19, 32.88], [-8.74, 0.85, 32.32], [-7.18, 4.95, 32.0], [-6.45, 2.02, 31.2], [-8.85, 2.97, 30.57], [-8.06, 6.02, 29.86], [-6.46, 4.09, 29.59], [-5.71, 1.16, 28.61], [-8.06, 2.07, 28.31], [-7.31, 5.15, 27.4], [-5.79, 3.11, 27.09], [-8.9, 3.12, 26.16], [-7.27, 1.2, 25.88], [-6.51, 4.22, 24.95], [-4.99, 2.17, 24.65], [-8.11, 2.24, 23.72], [-6.59, 0.14, 23.45], [-5.86, 3.23, 22.45], [-8.11, 4.33, 22.22], [-7.35, 1.31, 21.5], [-9.7, 2.29, 20.88], [-5.06, 2.26, 19.98], [-7.39, 3.33, 19.77], [-7.23, 0.9, 19.22], [-8.86, 3.2, 32.88], [-12.62, 3.86, 32.32], [-11.05, 1.94, 32.0], [-10.33, 5.04, 31.2], [-12.72, 5.98, 30.57], [-11.93, 3.01, 29.86], [-10.33, 1.08, 29.59], [-9.58, 4.17, 28.61], [-11.93, 5.08, 28.31], [-11.18, 2.14, 27.4], [-9.67, 0.1, 27.09], [-12.77, 0.1, 26.16], [-11.15, 4.21, 25.88], [-10.38, 1.21, 24.95], [-8.87, 5.18, 24.65], [-11.98, 5.25, 23.72], [-10.46, 3.16, 23.46], [-9.73, 0.22, 22.45], [-11.98, 1.32, 22.21], [-11.22, 4.3, 21.51], [-13.57, 5.32, 20.88], [-8.97, 5.27, 20.03], [-11.24, 0.45, 19.7], [-11.14, 4.04, 19.22], [-12.74, 0.19, 32.88], [-0.99, 0.85, 32.32], [-14.93, 4.95, 32.0], [-14.2, 2.02, 31.2], [-1.1, 2.97, 30.57], [-0.31, 6.02, 29.86], [-14.2, 4.09, 29.59], [-13.45, 1.16, 28.61], [-0.31, 2.07, 28.31], [-15.06, 5.15, 27.4], [-13.54, 3.11, 27.09], [-1.15, 3.12, 26.16], [-15.02, 1.2, 25.88], [-14.25, 4.22, 24.95], [-12.74, 2.17, 24.65], [-0.37, 2.24, 23.72], [-14.34, 0.15, 23.46], [-13.59, 3.25, 22.46], [-0.36, 4.35, 22.23], [-15.05, 1.32, 21.51], [-1.92, 2.25, 20.93], [-12.85, 2.33, 20.05], [-15.12, 3.45, 19.86], [-15.05, 1.13, 19.2], [-1.12, 3.2, 32.88], [-4.87, 3.86, 32.32], [-3.3, 1.94, 32.0], [-2.58, 5.04, 31.2], [-4.97, 5.98, 30.57], [-4.19, 3.01, 29.86], [-2.58, 1.08, 29.59], [-1.83, 4.17, 28.61], [-4.19, 5.08, 28.31], [-3.44, 2.14, 27.4], [-1.92, 0.1, 27.09], [-5.02, 0.1, 26.16], [-3.4, 4.21, 25.88], [-2.63, 1.21, 24.95], [-1.12, 5.18, 24.65], [-4.24, 5.24, 23.71], [-2.72, 3.16, 23.43], [-1.99, 0.19, 22.46], [-4.24, 1.34, 22.23], [-3.54, 4.25, 21.4], [-5.87, 5.29, 20.88], [-1.18, 5.34, 20.02], [-3.49, 0.28, 19.95], [-3.05, 3.73, 19.12]], "relaxed_positions_A": [[-9.43, 3.01, 7.68], [-6.88, 4.54, 7.69], [-6.88, 1.49, 7.69], [-9.43, 0.0, 7.44], [-6.02, 0.0, 10.04], [-8.62, 4.56, 10.03], [-8.62, 1.46, 10.03], [-6.06, 3.01, 10.05], [-9.44, 3.01, 12.44], [-6.91, 4.52, 12.44], [-6.91, 1.51, 12.44], [-9.46, 0.0, 12.44], [-6.11, 0.09, 14.86], [-8.57, 4.61, 14.91], [-8.61, 1.59, 14.82], [-6.02, 3.14, 14.72], [-9.38, 3.36, 17.37], [-6.93, 4.78, 17.56], [-6.9, 1.95, 17.03], [-9.48, 0.35, 17.29], [-4.26, 3.01, 7.68], [-1.72, 4.54, 7.69], [-1.72, 1.49, 7.69], [-4.27, 0.0, 7.44], [-0.85, 0.0, 10.04], [-3.46, 4.56, 10.03], [-3.45, 1.46, 10.03], [-0.89, 3.01, 10.05], [-4.27, 3.01, 12.44], [-1.74, 4.52, 12.44], [-1.74, 1.51, 12.44], [-4.3, 0.0, 12.44], [-0.91, 0.03, 14.82], [-3.46, 4.62, 14.79], [-3.42, 1.53, 14.91], [-0.94, 2.99, 14.82], [-4.42, 3.22, 17.12], [-1.83, 4.54, 17.11], [-1.87, 1.49, 17.78], [-4.49, 0.23, 17.31], [-14.59, 3.01, 7.68], [-12.05, 4.54, 7.69], [-12.05, 1.49, 7.69], [-14.6, 0.0, 7.44], [-11.18, 0.0, 10.04], [-13.79, 4.56, 10.03], [-13.79, 1.46, 10.03], [-11.22, 3.01, 10.05], [-14.6, 3.01, 12.44], [-12.07, 4.52, 12.44], [-12.07, 1.51, 12.44], [-14.63, 0.0, 12.44], [-11.21, 5.92, 14.9], [-13.76, 4.39, 14.74], [-13.72, 1.36, 14.82], [-11.18, 2.92, 14.82], [-14.75, 2.62, 17.12], [-12.31, 4.03, 17.13], [-12.3, 1.06, 17.36], [-14.78, 5.5, 17.15], [-5.0, 0.18, 32.95], [-8.75, 0.84, 32.38], [-7.19, 4.94, 32.07], [-6.46, 2.01, 31.26], [-8.86, 2.95, 30.63], [-8.07, 6.0, 29.92], [-6.47, 4.07, 29.65], [-5.72, 1.14, 28.67], [-8.07, 2.06, 28.38], [-7.32, 5.13, 27.46], [-5.8, 3.09, 27.15], [-8.91, 3.1, 26.22], [-7.28, 1.18, 25.94], [-6.52, 4.2, 25.01], [-5.0, 2.16, 24.71], [-8.11, 2.22, 23.77], [-6.58, 0.15, 23.51], [-5.86, 3.22, 22.51], [-8.12, 4.3, 22.26], [-7.37, 1.25, 21.51], [-9.69, 2.28, 20.92], [-5.04, 2.26, 20.02], [-7.38, 3.28, 19.83], [-7.19, 0.85, 19.21], [-8.87, 3.19, 32.95], [-12.63, 3.85, 32.38], [-11.06, 1.93, 32.07], [-10.34, 5.02, 31.26], [-12.73, 5.97, 30.63], [-11.94, 2.99, 29.92], [-10.34, 1.06, 29.65], [-9.59, 4.15, 28.67], [-11.94, 5.07, 28.38], [-11.19, 2.12, 27.46], [-9.68, 0.08, 27.15], [-12.78, 0.09, 26.22], [-11.16, 4.19, 25.94], [-10.39, 1.19, 25.01], [-8.88, 5.17, 24.71], [-11.98, 5.25, 23.77], [-10.46, 3.16, 23.52], [-9.72, 0.22, 22.5], [-11.98, 1.29, 22.24], [-11.24, 4.26, 21.53], [-13.54, 5.33, 20.9], [-8.94, 5.25, 20.04], [-11.21, 0.44, 19.7], [-11.07, 3.99, 19.23], [-12.75, 0.18, 32.95], [-1.0, 0.84, 32.38], [-14.94, 4.94, 32.07], [-14.21, 2.01, 31.26], [-1.11, 2.95, 30.63], [-0.32, 6.0, 29.92], [-14.21, 4.07, 29.65], [-13.46, 1.14, 28.67], [-0.32, 2.06, 28.38], [-15.07, 5.13, 27.46], [-13.55, 3.09, 27.15], [-1.16, 3.1, 26.22], [-15.03, 1.18, 25.94], [-14.26, 4.2, 25.01], [-12.75, 2.16, 24.71], [-0.36, 2.23, 23.78], [-14.33, 0.15, 23.53], [-13.59, 3.26, 22.52], [-0.38, 4.33, 22.29], [-15.05, 1.29, 21.54], [-1.88, 2.23, 20.93], [-12.81, 2.33, 20.09], [-15.1, 3.42, 19.97], [-15.02, 1.13, 19.2], [-1.13, 3.19, 32.95], [-4.88, 3.85, 32.38], [-3.32, 1.93, 32.07], [-2.59, 5.02, 31.26], [-4.98, 5.97, 30.63], [-4.2, 2.99, 29.92], [-2.59, 1.06, 29.65], [-1.84, 4.15, 28.67], [-4.2, 5.07, 28.38], [-3.45, 2.12, 27.46], [-1.93, 0.08, 27.15], [-5.04, 0.09, 26.22], [-3.41, 4.19, 25.94], [-2.64, 1.19, 25.01], [-1.13, 5.17, 24.71], [-4.23, 5.23, 23.76], [-2.71, 3.17, 23.49], [-1.98, 0.21, 22.52], [-4.25, 1.3, 22.26], [-3.56, 4.19, 21.42], [-5.84, 5.26, 20.89], [-1.13, 5.34, 20.05], [-3.49, 0.23, 19.95], [-3.04, 3.73, 19.13]], "largest_force_eV_per_A": 0.063}, "run_times": ["structure search with the learned potential PET-MAD and D3 (156 atoms): 284 s on 16 vCPUs (AMD EPYC).", "r²SCAN+rVV10 relaxation of a slab in our DFT code, 3 runs (60 to 156 atoms): 174 to 1,246 s each on 16 vCPUs (Intel Xeon).", "r²SCAN+rVV10 single point of a slab in our DFT code, 3 runs (60 to 156 atoms): 103 to 393 s each on 16 vCPUs (Intel Xeon)."]}